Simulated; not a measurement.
{"material": "amorphous SiO₂/largely crystalline HfO₂ with an oxide layer of 75% Nb and 25% Ga", "family": "dipole layers between amorphous silica and largely crystalline hafnia", "design": {"dopant": "Ga", "codopant": "Nb", "share": 75}, "added_cations_1e14_per_cm2": {"Ga": 1.81, "Nb": 5.44}, "method": "Learned potentials made this structure. NEP89 quenched the two films, and PET-MAD relaxed them, and then, with every mass set to 25 u, melted the middle of the stack at 5000 K, held it at 3200 K for 4.5 ps, cooled it to 1400 K in 9 ps and then to 100 K, and relaxed it. r²SCAN at 500 eV (PAW, Γ point, dipole correction) then relaxed it for up to 12 steps, towards 0.12 eV/Å. Atoms tagged 0 stayed where the potentials put them, and those tagged 2 moved as one body. The undoped stacks' and crystalline oxides' values were calculated beforehand in the DFT code, with the same PAW files. A threshold shift is the vacuum step of a blank, which is the same stack with a layer of HfO₂, less this stack's.", "check_against_measurements": "This method missed its check: for six elements, differences between mean shifts were 0.32 V off, where 0.25 was allowed and predicting no change gives 0.44. That supports a large change's direction, and not its size. The other quantities are unchecked. No measured shift was compared for Ga. No measured shift was compared for Nb.", "limits": "There is no silicon channel, gate metal or fixed charge, and the layer was put at the interface by hand. The potentials have no explicit long-range electrostatics. PET-MAD's energies favour large dipoles more than r²SCAN's do, so it probably exaggerates differences between layers. The slab's free faces can set its gap. The melt's height is fixed by an assumed volume for each oxide, which the added thickness mostly repeats.", "note": "This is one small glass. Its step scatters from glass to glass by 0.6 to 1.2 V, depending on the layer, so only the mean of many is a prediction. A state's shares are as the DFT code divides it among the atoms, and another division would give other shares.", "zero_of_the_shifts": "The blank only adds HfO₂ to HfO₂, which should shift nothing, yet its vacuum step lies 0.26 ± 0.05 V from that of the stack with no layer, for an unknown cause. So the zero of these shifts is unsure by about that much, and those from the blank were mostly more negative than the measured ones. This layer's mean shift is negative from the blank and positive from the stack with no layer, so the calculation doesn't show which way it moves a threshold.", "threshold_shift_of_all_cells_V": {"mean": -0.053, "standard_error": 0.064, "cells": 125, "mean_from_the_stack_with_no_layer": 0.201}, "r2SCAN": {"vacuum_step_hafnia_less_silica_eV": -1.252, "slab_gap_eV": 2.946, "highest_filled_state_shares": {"Si": 0.0, "O": 0.94, "Hf": 0.05, "Nb": 0.0, "Ga": 0.01}, "lowest_empty_state_shares": {"Si": 0.01, "O": 0.31, "Hf": 0.02, "Nb": 0.66, "Ga": 0.0}, "threshold_shift_V": -0.144, "largest_force_left_eV_per_angstrom": 0.203, "dopants": {"Ga": {"effective_coordination_number": 4.09, "oxygen_bond_angstrom": 1.902, "share_of_its_oxygens_on_Si": 0.22, "share_of_its_oxygens_on_Hf": 0.67}, "Nb": {"effective_coordination_number": 4.7, "oxygen_bond_angstrom": 1.922, "share_of_its_oxygens_on_Si": 0.38, "share_of_its_oxygens_on_Hf": 0.33}}, "Si_O_Si_bridges": 43, "oxygens_on_one_Si": 10, "O_O_bonds": 0}, "structure_from_the_learned_potentials": {"cell_angstrom": [10.5, 10.5, 29.0], "elements": "Si O O Si O O O O O O O O O O Si O O O O Si O Si O Si O O O Si O O Si O Si Si O O O O O Si O O Si Si Si Si Si O O O O O O Si Si O O O Si Si Si Si O O O O O O Si Si O O O O Hf O O Hf Hf O O Hf O O O O O Hf Hf O O Hf Hf O O Hf O O O O O Hf O O O Hf Hf Hf O O Hf O O O Hf O O O O O O O O Hf O Hf Hf Hf Hf O O O O O O O O Hf Hf Hf Hf O O O O O Nb O Nb O Nb O Ga O Ga O O O Nb O O Nb Nb O O O O O O O", "tags": "10011111001101001000000010101101100110010001010000011001001111001111100122122122222111111222112121112121222112121222112211221121211122121222111111111111111111111111111111", "positions_angstrom": [[5.782, 4.829, 9.629], [6.033, 1.217, 6.174], [3.886, 8.082, 8.49], [2.212, 0.055, 13.303], [6.425, 1.195, 14.669], [9.281, 6.978, 10.685], [10.292, 0.493, 9.7], [6.644, 3.462, 9.594], [4.447, 2.524, 7.901], [1.002, 2.716, 5.137], [2.287, 3.977, 11.772], [7.953, 1.715, 11.07], [8.086, 0.843, 7.86], [1.303, 7.701, 9.568], [3.244, 1.565, 8.43], [6.092, 9.52, 7.706], [1.048, 6.266, 11.776], [9.304, 9.105, 7.909], [6.905, 5.936, 5.903], [1.547, 9.244, 5.741], [5.449, 5.414, 8.153], [9.769, 4.477, 8.37], [0.288, 3.91, 7.27], [2.596, 6.413, 5.864], [6.554, 10.408, 12.214], [10.462, 9.365, 5.462], [7.909, 9.917, 9.944], [6.982, 0.121, 6.876], [4.863, 8.412, 12.825], [4.424, 4.396, 10.418], [2.14, 1.703, 5.752], [0.026, 2.008, 12.124], [7.814, 6.703, 11.342], [4.805, 9.402, 8.677], [7.857, 9.764, 5.808], [9.144, 3.285, 9.25], [3.751, 2.364, 15.315], [8.753, 5.523, 7.68], [1.642, 5.239, 5.266], [3.486, 3.206, 11.023], [5.622, 3.816, 6.002], [9.032, 7.354, 5.845], [8.516, 5.862, 6.116], [7.924, 0.14, 11.387], [4.952, 2.414, 6.35], [0.121, 0.566, 11.328], [9.152, 8.893, 6.274], [4.192, 6.049, 5.845], [2.104, 0.169, 5.2], [2.278, 7.878, 5.159], [9.487, 4.816, 5.255], [2.897, 2.177, 9.89], [1.629, 0.071, 11.765], [5.515, 5.344, 6.517], [2.284, 7.912, 8.241], [5.128, 9.388, 10.267], [2.138, 6.531, 7.419], [2.01, 1.713, 7.388], [8.99, 10.384, 8.85], [0.342, 6.593, 10.34], [1.599, 5.081, 12.723], [8.011, 3.158, 10.395], [3.814, 0.082, 8.268], [1.738, 9.137, 7.345], [0.229, 5.292, 9.407], [9.381, 10.225, 11.999], [6.699, 5.916, 10.427], [4.167, 2.239, 12.14], [5.798, 9.019, 11.699], [0.465, 4.179, 5.68], [3.65, 2.209, 5.403], [9.761, 0.595, 14.456], [7.28, 10.184, 23.796], [2.032, 3.173, 23.814], [10.185, 6.652, 18.167], [2.032, 10.177, 23.802], [4.475, 6.67, 23.863], [2.156, 8.43, 19.691], [5.904, 3.173, 22.322], [9.719, 3.177, 23.86], [7.279, 3.18, 23.79], [0.659, 10.178, 22.33], [9.721, 6.68, 23.854], [7.306, 5.212, 15.094], [3.492, 6.532, 19.832], [0.996, 4.942, 18.139], [6.027, 10.215, 20.15], [4.702, 10.039, 18.303], [7.355, 8.405, 19.78], [2.031, 6.68, 23.812], [4.475, 3.168, 23.857], [0.661, 3.179, 22.339], [2.285, 4.953, 19.783], [5.848, 3.562, 13.478], [10.044, 4.928, 22.044], [7.983, 7.106, 15.023], [2.068, 8.425, 21.85], [0.886, 10.288, 20.171], [4.973, 10.048, 16.186], [3.681, 7.808, 15.294], [7.316, 8.427, 21.845], [10.261, 3.353, 18.494], [10.042, 8.429, 22.038], [1.018, 7.033, 16.284], [2.071, 4.93, 21.857], [8.574, 8.428, 23.427], [3.324, 1.42, 23.435], [7.3, 1.331, 19.662], [3.501, 8.414, 18.153], [7.318, 4.935, 21.841], [2.403, 1.502, 19.754], [4.474, 10.17, 23.86], [8.595, 10.086, 19.694], [9.721, 10.178, 23.853], [8.571, 1.428, 23.424], [7.314, 1.428, 21.838], [8.957, 1.802, 18.571], [6.204, 6.684, 20.221], [10.043, 1.431, 22.04], [4.788, 1.421, 22.038], [0.562, 8.55, 18.363], [0.96, 6.677, 20.156], [4.793, 4.924, 22.047], [3.323, 8.42, 23.436], [6.536, 3.13, 20.145], [4.931, 6.661, 18.404], [8.571, 4.928, 23.427], [10.141, 10.391, 18.494], [5.905, 10.174, 22.327], [9.035, 9.91, 16.701], [3.411, 1.214, 17.776], [8.873, 6.841, 16.697], [2.068, 1.433, 21.85], [4.791, 8.422, 22.045], [7.901, 6.218, 12.939], [7.281, 6.679, 23.806], [8.921, 4.708, 18.945], [0.662, 6.678, 22.335], [5.91, 6.674, 22.332], [3.326, 4.921, 23.44], [6.974, 10.446, 16.112], [6.138, 5.187, 18.16], [2.52, 5.539, 13.968], [3.394, 10.236, 19.896], [1.725, 1.412, 14.129], [6.113, 8.403, 18.148], [4.853, 1.927, 13.927], [1.469, 9.312, 14.013], [10.391, 9.548, 15.128], [1.011, 1.588, 18.198], [0.004, 2.519, 13.977], [8.229, 4.142, 11.658], [7.162, 4.861, 19.646], [8.847, 7.308, 19.43], [4.803, 9.018, 14.569], [6.728, 8.658, 15.074], [6.47, 0.778, 17.861], [3.309, 3.257, 19.748], [2.622, 6.421, 15.71], [1.325, 10.378, 16.379], [9.496, 8.182, 14.303], [2.135, 1.533, 16.364], [7.546, 4.269, 13.534], [3.816, 0.1, 13.675], [0.374, 4.303, 13.505], [0.691, 2.775, 15.975], [7.12, 8.123, 11.521], [0.742, 3.202, 20.207], [8.684, 2.95, 14.27], [3.578, 5.674, 17.116]]}, "structure_after_r2SCAN": {"cell_angstrom": [10.5, 10.5, 29.0], "elements": "Si O O Si O O O O O O O O O O Si O O O O Si O Si O Si O O O Si O O Si O Si Si O O O O O Si O O Si Si Si Si Si O O O O O O Si Si O O O Si Si Si Si O O O O O O Si Si O O O O Hf O O Hf Hf O O Hf O O O O O Hf Hf O O Hf Hf O O Hf O O O O O Hf O O O Hf Hf Hf O O Hf O O O Hf O O O O O O O O Hf O Hf Hf Hf Hf O O O O O O O O Hf Hf Hf Hf O O O O O Nb O Nb O Nb O Ga O Ga O O O Nb O O Nb Nb O O O O O O O", "tags": "10011111001101001000000010101101100110010001010000011001001111001111100122122122222111111222112121112121222112121222112211221121211122121222111111111111111111111111111111", "positions_angstrom": [[5.756, 4.841, 9.619], [6.033, 1.217, 6.174], [3.886, 8.082, 8.49], [2.256, 0.066, 13.125], [6.568, 1.177, 14.446], [9.287, 7.009, 10.628], [10.302, 0.475, 9.587], [6.582, 3.456, 9.623], [4.447, 2.524, 7.901], [1.002, 2.716, 5.137], [2.366, 3.983, 11.889], [7.895, 1.725, 11.049], [8.086, 0.843, 7.86], [1.286, 7.719, 9.54], [3.244, 1.565, 8.43], [6.092, 9.52, 7.706], [1.107, 6.314, 11.717], [9.304, 9.105, 7.909], [6.905, 5.936, 5.903], [1.547, 9.244, 5.741], [5.449, 5.414, 8.153], [9.769, 4.477, 8.37], [0.288, 3.91, 7.27], [2.596, 6.413, 5.864], [6.533, 10.383, 12.177], [10.462, 9.365, 5.462], [7.884, 9.924, 9.911], [6.982, 0.121, 6.876], [4.82, 8.336, 12.755], [4.351, 4.506, 10.357], [2.14, 1.703, 5.752], [0.092, 2.044, 11.842], [7.814, 6.718, 11.252], [4.805, 9.402, 8.677], [7.857, 9.764, 5.808], [9.092, 3.276, 9.193], [3.829, 2.497, 15.003], [8.753, 5.523, 7.68], [1.642, 5.239, 5.266], [3.506, 3.266, 10.986], [5.622, 3.816, 6.002], [9.032, 7.354, 5.845], [8.516, 5.862, 6.116], [7.899, 0.151, 11.349], [4.952, 2.414, 6.35], [0.132, 0.547, 11.192], [9.152, 8.893, 6.274], [4.192, 6.049, 5.845], [2.104, 0.169, 5.2], [2.278, 7.878, 5.159], [9.487, 4.816, 5.255], [2.879, 2.221, 9.878], [1.61, -0.007, 11.623], [5.515, 5.344, 6.517], [2.284, 7.912, 8.241], [5.109, 9.403, 10.255], [2.138, 6.531, 7.419], [2.01, 1.713, 7.388], [8.973, 10.377, 8.825], [0.346, 6.608, 10.306], [1.522, 5.105, 12.692], [7.985, 3.158, 10.363], [3.814, 0.082, 8.268], [1.738, 9.137, 7.345], [0.225, 5.273, 9.421], [9.381, 10.262, 11.902], [6.703, 5.931, 10.361], [4.398, 2.328, 11.956], [5.773, 8.998, 11.669], [0.465, 4.179, 5.68], [3.65, 2.209, 5.403], [10.057, 0.566, 14.241], [7.153, 10.758, 23.365], [1.905, 3.747, 23.383], [10.036, 7.114, 18.006], [1.905, 10.751, 23.371], [4.348, 7.244, 23.432], [2.084, 8.956, 19.317], [5.777, 3.747, 21.891], [9.592, 3.751, 23.429], [7.152, 3.754, 23.359], [0.532, 10.752, 21.899], [9.594, 7.254, 23.423], [7.751, 5.244, 15.068], [3.385, 7.158, 19.572], [0.857, 5.464, 17.565], [5.924, 10.77, 19.74], [4.602, 10.599, 17.963], [7.289, 8.978, 19.39], [1.905, 7.254, 23.381], [4.348, 3.742, 23.427], [0.534, 3.753, 21.908], [2.264, 5.506, 19.275], [5.991, 3.617, 13.501], [9.917, 5.502, 21.613], [7.965, 7.246, 14.745], [1.941, 8.999, 21.419], [0.784, 10.854, 19.762], [4.782, 10.331, 15.841], [3.944, 7.606, 15.35], [7.189, 9.001, 21.414], [10.202, 3.845, 18.035], [9.916, 9.003, 21.607], [1.068, 7.688, 15.9], [1.944, 5.504, 21.426], [8.447, 9.002, 22.996], [3.197, 1.994, 23.004], [7.219, 1.866, 19.203], [3.449, 8.927, 17.802], [7.191, 5.509, 21.41], [2.326, 2.056, 19.379], [4.348, 10.744, 23.429], [8.512, 10.62, 19.272], [9.594, 10.752, 23.422], [8.444, 2.002, 22.993], [7.188, 2.002, 21.407], [8.896, 2.311, 18.133], [5.992, 7.361, 19.804], [9.916, 2.005, 21.609], [4.661, 1.995, 21.608], [0.419, 9.02, 18.06], [0.862, 7.139, 19.724], [4.666, 5.498, 21.616], [3.197, 8.994, 23.005], [6.464, 3.682, 19.663], [4.832, 7.255, 18.078], [8.444, 5.502, 22.996], [10.1, 10.932, 18.085], [5.778, 10.748, 21.897], [8.98, 10.223, 16.423], [3.408, 1.746, 17.491], [8.937, 7.431, 16.396], [1.941, 2.007, 21.419], [4.664, 8.996, 21.614], [7.886, 6.23, 12.828], [7.154, 7.253, 23.375], [8.876, 5.208, 18.558], [0.535, 7.252, 21.904], [5.783, 7.248, 21.902], [3.2, 5.495, 23.009], [6.938, 10.468, 15.971], [6.148, 5.877, 17.726], [2.285, 5.616, 14.044], [3.28, 10.743, 19.545], [1.824, 1.491, 13.856], [6.136, 9.011, 17.682], [4.984, 1.895, 13.737], [1.626, 9.341, 13.962], [10.468, 9.45, 15.021], [0.971, 2.113, 17.806], [0.03, 2.489, 13.704], [8.28, 4.164, 11.589], [7.116, 5.388, 19.202], [8.668, 7.687, 19.247], [4.711, 9.048, 14.453], [6.617, 8.699, 14.903], [6.374, 1.243, 17.446], [3.248, 3.798, 19.432], [2.485, 6.578, 15.697], [1.33, 10.702, 16.225], [9.447, 8.363, 13.961], [2.157, 1.816, 16.012], [7.695, 4.266, 13.491], [3.872, 0.136, 13.365], [0.197, 4.358, 13.258], [0.784, 3.054, 15.538], [7.107, 8.13, 11.468], [0.666, 3.788, 19.746], [8.716, 2.793, 14.112], [3.291, 5.948, 17.32]]}, "run_times": ["melt and quench of 2 cells with the learned potential PET-MAD, 64 runs (170 atoms): 2,083 to 6,668 s each on 4 vCPUs (AMD EPYC, Intel Xeon).", "r²SCAN relaxation, 128 runs (170 atoms): 102 to 1,479 s each on 16 vCPUs (AMD EPYC, Intel Xeon).", "HSE06 single point, 4 runs (170 atoms): 487 to 857 s each on 16 vCPUs (AMD EPYC, Intel Xeon)."]}